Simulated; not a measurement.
{"formula": "AlF3", "space_group": "Cmmm", "property": "lattice thermal conductivity", "of": {"temperature_K": 300}, "method": {"name": "harmonic phonons by finite displacements in r²SCAN", "program": "Our DFT code for the forces and phonopy 4.13 for the interpolation, with our own scripts for the force constants and sums", "known_error": "In our tests of r²SCAN, 11 of 136 crystals with a measured structure had an imaginary mode, and in 7 crystals whose lowest mode was at 20i to 73i cm⁻¹, VASP's lay within 9 cm⁻¹ of it."}, "notes": ["Wavevectors q are in the reciprocal axes of the conventional cell. After ≡ comes the shortest equivalent one.", "The remaining notes are on the crystal's structure and ground state.", "The gap of a halide in r²SCAN is typically 25 to 35% too narrow, by our tests."], "structure": {"cell": {"a": 5.273, "b": 10.473, "c": 3.597}, "sites": [["Al", "4i", 0, 0.1346, 0], ["F", "4e", 0.25, 0.25, 0], ["F", "4g", 0.2197, 0, 0], ["F", "4j", 0, 0.1383, 0.5]], "relaxed_in": "r²SCAN", "starting_structure": "a calculated one from the Materials Project"}, "values": {"conductivity_W_per_m_K": null}, "ground_state": {"method": "r²SCAN", "program": "our DFT code", "energy_above_hull_meV_per_atom": 50, "magnetic_order": "none"}, "notes_on_the_results": {"notes": ["No conductivity was calculated, since the Boltzmann equation needs every phonon to be real.", "There are imaginary modes at 2 of the 8 wavevectors that were calculated. The lowest calculated mode is 51i cm⁻¹ at q = (1, 0, 1/2) ≡ (0, 1, 1/2). It has 100% of its kinetic energy on F. F moves furthest. So the crystal would distort at 0 K, unless zero-point motion prevents it. Heat can make such a structure stable, which harmonic phonons can't show.", "The remaining notes are on the crystal's structure and ground state.", "The crystal's relaxation began in space group P-1 with 8 atoms in the primitive cell, and ended within 0.03 Å of the higher symmetry of space group Cmmm.", "The crystal lies 50 meV per atom above another structure of this formula, a measured one (COD 1000467) in space group R-3c."]}, "run_times": {"this_property": ["Our DFT code, r²SCAN single point, 41 runs: from 12 s (8 atoms, 128 k-points) to 31 s (16 atoms, 64 k-points) on 4 vCPUs (Intel Xeon), summing to 14 min.", "Our DFT code, r²SCAN single point, 14 runs (32 atoms, 32 k-points): 7 to 23 s each on 16 vCPUs, summing to 2.8 min.", "Our DFT code, r²SCAN DFPT permittivity and Born charges with their ground state (8 atoms, 96 k-points): 24 s on 16 vCPUs (Intel Xeon).", "phonopy, phonon spectrum and thermal properties from given force constants (8 atoms): 2 s on 4 vCPUs (AMD EPYC).", "phonopy, phonon density of states from given force constants (8 atoms): 2 s on 4 vCPUs (AMD EPYC).", "Together these used 1.8 vCPU-hours."]}}